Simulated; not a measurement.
{"formula": "V3Cr13", "space_group": "Amm2", "property": "magnetocrystalline anisotropy and orbital moments", "method": {"name": "r²SCAN with spin–orbit coupling, in the projected form, by second variation, summed by tetrahedra, without the spins' canting", "program": "dft", "known_error": "On 20 ferromagnetic metals in our tests, given their measured structures and orders, it had the measured easy direction for 16 and the anisotropy constant within a factor of two for 10, but another order can reverse its sign. r²SCAN has no unique form for spins that can tilt. On 60 random magnets with small cells, in the DFT code but with smearing, older PAW data and coarser k-meshes, the spin–orbit part in its multicollinear form, which we trust less, differed from the projected form's by a median of 21%, and had the other sign for 6."}, "notes": ["The anisotropy is for 0 K, and includes the dipolar energy. We haven't tested the orbital moments against measurements.", "The remaining notes are on the crystal's structure and ground state.", "r²SCAN puts the magnetic metals Cr, Fe and Co too low in energy beside many of their compounds, so one that has been made can seem unstable, most of all where that element is among its competing phases.", "r²SCAN can give a metal moments that are too large, or that the real one lacks, and can choose the wrong order."], "caution": "Some of these results are doubtful; see the notes after them.", "values": {"anisotropy_constant_MJ_per_m3": 0.0004, "anisotropy_energy_meV_per_magnetic_atom": 0.0, "hard_axis": "a", "direction_is_clear_of_the_k_point_error": false, "spin_magnetisation_T": 0.06, "orbital_moments_μB": {"spins along b": {"V1": -0.017, "V2": -0.017, "Cr1": -0.01, "Cr2": -0.011, "Cr3": -0.011, "Cr4": -0.01, "Cr5": -0.011, "Cr6": -0.01, "Cr7": -0.011}, "spins along c": {"V1": -0.017, "V2": -0.017, "Cr1": -0.01, "Cr2": -0.011, "Cr3": -0.011, "Cr4": -0.011, "Cr5": -0.011, "Cr6": -0.01, "Cr7": -0.011}}}, "structure": {"cell": {"a": 5.87, "b": 8.397, "c": 8.402}, "sites": [["V", "2a", 0, 0, 0], ["V", "4c", 0.2501, 0, 0.2524], ["Cr", "2a", 0, 0, 0.5038], ["Cr", "2b", 0.5, 0, 0.0009], ["Cr", "2b", 0.5, 0, 0.5042], ["Cr", "4c", 0.25, 0, 0.7524], ["Cr", "4d", 0, 0.2487, 0.7521], ["Cr", "4e", 0.5, 0.2486, 0.7524], ["Cr", "8f", 0.25, 0.2499, 0.5023]], "relaxed_in": "r²SCAN", "starting_structure": "a calculated one from the Alexandria database"}, "ground_state": {"method": "r²SCAN", "program": "dft", "energy_above_hull_meV_per_atom": 26, "magnetic_order": "ferrimagnetic"}, "notes_on_the_results": {"notes": ["In the calculated order, spins are opposed in all of the Cr4–V1 pairs at 2.55 Å and in all of the Cr3–Cr4 pairs at 2.55 Å. An element's sites are numbered as they come in the structure. The real crystal's pattern can be another.", "Spin–orbit coupling is added to the collinear state by second variation. In r²SCAN the spin moments within atomic spheres are V1 1.60, V2 −1.33, Cr1 2.33, Cr2 2.34, Cr3 2.33, Cr4 −2.32, Cr5 2.35, Cr6 2.32, Cr7 −2.38 μB. The magnetic atoms are taken to be those of V1, V2, Cr1, Cr2, Cr3, Cr4, Cr5, Cr6 and Cr7.", "The easiest direction comes out as b. Spins along c cost 0.0000 meV per magnetic atom more, and along a, the hardest, 0.0043. The barrier between the first two is K = 0.0004 MJ/m³, to within about 0.0038 from the k-points and how they are summed. K is too near its error, so which direction is easier isn't settled.", "In meV per magnetic atom, the energy along c less that along b is made of −0.0003 from spin–orbit coupling in second variation with smearing, −0.0001 from removing the smearing and +0.0004 from the dipolar fields between the atoms (without a sample's shape). Half the change in each element's spin–orbit energy is V +0.0016, Cr −0.0019. That splits what two elements cause together equally between them, and would add up to the first part if second order were exact.", "Orbital moments are means over a site's atoms, projected on orthogonalised (Löwdin) atomic orbitals, in second variation, and positive where parallel to the atom's spin.", "The anisotropy field 2|K|/M would be 0.0139 T and the hardness 0.33, but no field, magnetic hardness or energy product is given as a value, since K's sign isn't settled.", "The elements' parts nearly cancel, so second variation may be far off a self-consistent result.", "The dipolar part is summed over the spin density of the run without spin–orbit coupling. It leaves out each atom's field on itself, taking an atom to be all the points that lie nearest to it.", "In its projected form, r²SCAN sees the spin density only along the direction that is being tested, so a tilt of the spins away from that direction has no exchange field. Symmetry lets the spins cant when they lie along some of these directions. The projected form leaves out the energy of that canting, which can exceed the whole anisotropy, and reverse its sign.", "The finest k-mesh has 2,000 points. The directions' energies are summed on it by tetrahedra, which have no smearing but converge more slowly with the k-mesh. The density, the spin and orbital moments and the elements' shares have a Gaussian smearing of 0.1 eV. The PAW data and the cutoff, of 528 eV, are the defaults of the DFT code."]}, "run_times": {"this_property": ["r²SCAN single point (16 atoms, 250 k-points, spin-polarised): 96 s on 8 vCPUs (Intel Xeon).", "NumPy and SciPy, dipolar sum over the spin density: 8 s on 8 vCPUs (Intel Xeon).", "r²SCAN single point with force-theorem magnetic anisotropy, continued from the converged state (16 atoms, 250 k-points, 2,000-point k-mesh for the non-self-consistent bands, spin-polarised): 14 min on 8 vCPUs (Intel Xeon).", "Together these used 2.1 vCPU-hours."]}}